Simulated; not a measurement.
{"formula": "PbBrF", "space_group": "P4/nmm", "property": "relaxed structure and ground state", "method": {"name": "RPBE", "program": "dft", "in_general": "The crystal is relaxed with density functional theory in a plane-wave PAW code, using RPBE, a GGA functional, with spin. DFT starts from a learned potential's guess (PET-MAD or PET-OMat) where that lies near the starting structure, and from the starting structure too where the guess goes far. A few collinear magnetic orders are tried wherever a moment survives, and the relaxation keeps the starting symmetry unless such an order lowers it. All this is at 0 K, for perfectly ordered crystals, without zero-point energy, spin–orbit coupling, a Hubbard U or long-range dispersion forces.", "caveats": ["Spin–orbit coupling, which is left out, may narrow this gap. In our tests on 186 insulators with lead, pooled over methods from PBE and r²SCAN to hybrids and G₀W₀, it took 0.3 eV off the gap in the median, and up to 1.4."]}, "structure": {"origin_choice": 2, "cell": {"a": 4.178, "c": 10.362}, "sites": [["Pb", "2c", 0.25, 0.25, 0.1496], ["Br", "2c", 0.25, 0.25, 0.7147], ["F", "2a", 0.75, 0.25, 0]], "relaxed_in": "RPBE", "starting_structure": "a measured one from the Crystallography Open Database", "before_relaxation": {"space_group": "P4/nmm", "origin_choice": 2, "cell": {"a": 4.18, "c": 7.59}, "sites": [["Pb", "2c", 0.25, 0.25, 0.195], ["Br", "2c", 0.25, 0.25, 0.65], ["F", "2a", 0.75, 0.25, 0]]}}, "values": {"volume_Å3_per_atom": 30.15, "density_g_per_cm3": 5.62, "formation_energy_eV_per_atom": -1.62, "band_gap_eV": 3.11, "least_direct_gap_eV": 3.3, "magnetic_order": "none"}, "measured": ["Measured at an unlisted temperature: a = 4.180 Å and c = 7.590 Å (Bannister, Mineralogical Magazine and Journal of the Mineralogical Society, 1935; COD 9011785). Cells that old were often given in kX units, and so may be 0.2% too short. The relaxed volume is 36.4% larger. In the measured cell, the relaxed fractional coordinates put the farthest atom 0.49 Å from its measured place. One Pb atom's 4 nearest Br in the measured crystal lie at a mean of 3.18 Å, and in the relaxed one the same atoms lie at a mean of 3.27 Å. Either the calculation or the measurement may be at fault, since published coordinates are often much less sure than the cell."], "notes_on_the_results": {"notes": ["Relaxed PbBrF: space group P4/nmm, 6 atoms in the primitive cell, 30.15 Å³ per atom, 5.62 g/cm³", "Neighbours: Pb has 4 F at 2.60 Å and 4 Br at 3.27 Å [PbF₄Br₄ square antiprism]. Br has 4 Pb at 3.27 Å. F has 4 Pb at 2.60 Å.", "The strongest bonds, judged by their lengths, form layers, and the shortest contact between those is Br–Br at 5.34 Å.", "DFT ends in this structure from a learned potential's guess, which lay near the starting structure.", "Formation energy: −1.620 eV per atom, from fcc Pb (space group Fm-3m), solid Br₂ (space group Cmce) and F₂ molecules.", "Magnetism: no moments survive from a start with parallel spins.", "Band gap (RPBE): 3.11 eV, indirect, from a point near k = (0.16, 0.16, 0.44) to Z. The least direct gap is 3.30 eV, at Z. Spin–orbit coupling, which is left out, may narrow this gap. In our tests on 186 insulators with lead, pooled over methods from PBE and r²SCAN to hybrids and G₀W₀, it took 0.3 eV off the gap in the median, and up to 1.4. Here k is in the reciprocal axes of the conventional cell."]}, "run_times": {"this_calculation": ["RPBE single point (6 atoms, 64 k-points, spin-polarised): 4 s on 4 vCPUs (AMD EPYC).", "RPBE relaxation, 3 runs (6 atoms): from 3 s (64 k-points, 2 steps) to 12 s (64 k-points, 11 steps) on 4 vCPUs (AMD EPYC), summing to 21 s.", "RPBE single point with band energies, 3 runs (6 atoms, 64 k-points): from 3 s (bands at 21 k-points) to 7 s (bands at 59 k-points) on 4 vCPUs (AMD EPYC), summing to 15 s.", "Together these used 2.7 vCPU-minutes."]}}